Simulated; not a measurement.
{"formula": "Rh2CoSn", "space_group": "I4/mmm", "property": "phonon spectrum", "method": {"name": "harmonic phonons by finite displacements in r²SCAN", "program": "The DFT code for the forces and phonopy 4.13 for the interpolation, with our own scripts for the force constants and sums", "known_error": "In our tests on crystals that r²SCAN makes magnetic metals, the highest optical frequency at Γ, without any longitudinal shift, was typically 4% from the measured one and at worst 19% (12 crystals), but it gave a stable ferromagnet (hcp Co) a large imaginary mode in two programs."}, "notes": ["The force constants are from frozen waves at 4 distinct wavevectors, on a superlattice that is at least 8 Å across.", "The electrons are smeared by 0.15 eV, which weakens any anomaly that comes from the Fermi surface.", "On a superlattice under 10 Å across the displacements may be off by 5% or more, since it has few of the long waves on which they rest.", "The sums over the modes are given whether or not the crystal survives to each temperature, and leave out anharmonicity, thermal expansion, the electrons' part and the spins' part.", "The k-points can move a metal's low modes far: in our tests a denser mesh raised one by half in one metal, and made a large imaginary one real in another.", "An instability that the Fermi surface causes between the calculated wavevectors could be missed, as could a weak one to a uniform strain.", "The Debye temperature is that of a Debye spectrum with the same mean frequency, and can lie far from the usual one, which rests on the sound waves.", "The dispersion's lines are in the reciprocal axes of the conventional cell, and run from Γ up to the wave that doubles the primitive cell. A point with * is interpolated, which is least sure for the lowest branches, and can make a real mode imaginary. On a superlattice under 10 Å across, a low mode with * can be off by half or more, as one was in our test of HfVGe.", "Wavevectors q are in the reciprocal axes of the conventional cell.", "The values leave out spin–orbit coupling.", "The remaining notes are on the crystal's structure and ground state.", "r²SCAN puts the magnetic metals Cr, Fe and Co too low in energy beside many of their compounds, so one that has been made can seem unstable, most of all where that element is among its competing phases.", "r²SCAN can give a metal moments that are too large, or that the real one lacks, and can choose the wrong order."], "values": {"has_imaginary_modes": false, "highest_frequency_cm-1": 235, "optical_frequencies_at_gamma_cm-1": [154, 174, 177, 177, 183, 183, 201, 201, 210], "frequencies_at_zone_boundary_cm-1": {"q = (1/2, 1/2, 0)": [58, 80, 130, 134, 138, 144, 167, 172, 192, 204, 233, 234], "q = (1/2, 0, 1/2)": [73, 91, 114, 130, 139, 158, 191, 197, 197, 198, 208, 211], "q = (0, 0, 1)": [93, 93, 123, 123, 144, 146, 170, 170, 170, 217, 235, 235]}, "dispersion_cm-1": {"(ζ, 0, 0)": {"ζ = 0": [0, 0, 0, 154, 174, 177, 177, 183, 183, 201, 201, 210], "ζ = 1/4*": [49, 50, 90, 131, 147, 171, 178, 191, 194, 205, 206, 211], "ζ = 1/2*": [81, 93, 103, 131, 155, 169, 169, 180, 183, 212, 214, 219], "ζ = 3/4*": [92, 110, 119, 134, 136, 149, 160, 168, 198, 215, 220, 230], "ζ = 1": [93, 93, 123, 123, 144, 146, 170, 170, 170, 217, 235, 235]}, "(ζ, ζ, 0)": {"ζ = 0": [0, 0, 0, 154, 174, 177, 177, 183, 183, 201, 201, 210], "ζ = 1/8*": [36, 38, 65, 138, 155, 173, 179, 190, 192, 203, 204, 210], "ζ = 1/4*": [66, 70, 117, 122, 133, 160, 168, 188, 189, 210, 217, 219], "ζ = 3/8*": [66, 85, 119, 125, 145, 149, 170, 177, 179, 211, 228, 230], "ζ = 1/2": [58, 80, 130, 134, 138, 144, 167, 172, 192, 204, 233, 234]}, "(0, 0, ζ)": {"ζ = 0": [0, 0, 0, 154, 174, 177, 177, 183, 183, 201, 201, 210], "ζ = 1/4*": [36, 36, 62, 153, 158, 158, 171, 192, 192, 206, 206, 211], "ζ = 1/2*": [68, 68, 116, 136, 136, 149, 163, 186, 186, 214, 221, 221], "ζ = 3/4*": [88, 88, 124, 124, 146, 148, 158, 175, 175, 217, 231, 231], "ζ = 1": [93, 93, 123, 123, 144, 146, 170, 170, 170, 217, 235, 235]}}, "density_of_states": {"bin_width_cm-1": 20, "percent_of_modes": [0, 0, 2, 7, 7, 6, 15, 13, 12, 12, 18, 8]}, "mean_frequency_cm-1": 158, "mean_frequency_by_element_cm-1": {"Rh": 149, "Co": 173, "Sn": 158}, "debye_temperature_of_the_mean_frequency_K": 302, "widest_gap_cm-1": 0, "zero_point_energy_meV_per_atom": 29.3, "vibrational_free_energy_meV_per_atom": {"50 K": 29, "100 K": 25, "200 K": 6, "298 K": -24, "600 K": -160, "1000 K": -399}, "vibrational_entropy_J_per_K_mol_atoms": {"50 K": 2.9, "100 K": 11.0, "200 K": 24.8, "298 K": 34.0, "600 K": 50.9, "1000 K": 63.6}, "isochoric_heat_capacity_J_per_K_mol_atoms": {"50 K": 6.9, "100 K": 16.4, "200 K": 22.3, "298 K": 23.7, "600 K": 24.6, "1000 K": 24.8}, "isochoric_specific_heat_at_298_K_J_per_g_K": 0.247, "mean_on_site_force_constant_N_per_m": {"Rh": 150, "Co": 108, "Sn": 198}, "rms_displacement_along_one_axis_at_298_K_Å": {"Rh": 0.073, "Co": 0.075, "Sn": 0.07}, "rms_displacement_along_one_axis_at_0_K_Å": {"Rh": 0.036, "Co": 0.042, "Sn": 0.033}, "rms_displacement_by_axis_at_298_K_Å": {"Rh": {"c": 0.079, "perpendicular to c": 0.069}, "Co": {"c": 0.076, "perpendicular to c": 0.074}, "Sn": {"c": 0.07, "perpendicular to c": 0.07}}}, "structure": {"cell": {"a": 4.29, "c": 6.389}, "sites": [["Rh", "4d", 0, 0.5, 0.25], ["Co", "2a", 0, 0, 0], ["Sn", "2b", 0, 0, 0.5]], "relaxed_in": "r²SCAN", "starting_structure": "a calculated one from the Materials Project"}, "ground_state": {"method": "r²SCAN", "program": "dft", "energy_above_hull_meV_per_atom": 15, "magnetic_order": "ferromagnetic"}, "notes_on_the_results": {"notes": ["The zone's boundary is listed only where a wave doubles the cell. The softest mode there has 54% of its kinetic energy on Rh and 39% on Sn. Sn moves furthest.", "The spectrum has no gap wider than 6 cm⁻¹.", "The forces are those of its calculated ferromagnetic order at 0 K."]}, "run_times": {"this_property": ["r²SCAN single point (4 atoms, 2,400 k-points, spin-polarised): 15 s on 4 vCPUs (AMD EPYC).", "r²SCAN single point, 15 runs (spin-polarised): from 38 s (4 atoms, 2,400 k-points) to 4.3 min (8 atoms, 1,200 k-points) on 16 vCPUs, summing to 24 min.", "phonopy, phonon spectrum and thermal properties from given force constants (4 atoms): 1 s on 4 vCPUs (Intel Xeon).", "phonopy, phonon density of states from given force constants (4 atoms): 1 s on 4 vCPUs (Intel Xeon).", "phonopy, phonon dispersion from given force constants (4 atoms): 2 s on 4 vCPUs (Intel Xeon).", "Together these used 6.5 vCPU-hours."]}}